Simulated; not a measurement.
{"formula": "ZnAlAsS", "space_group": "R3m", "property": "point defect", "of": {"defect": "C on As's site"}, "method": {"name": "DD-RSH-CAM supercell at one k-point, with the atoms held where r²SCAN left them after a search in PBEsol, and corrected for its size", "program": "VASP 6.6.1, with our DFT code for the band gap and the permittivities, and pydefect 0.10.1 for the correction", "known_error": "Four deep acceptors' levels were 0.4 to 1.2 eV deeper than measured."}, "notes": ["Charges from +1 to −1 were calculated, in a supercell of 48 atoms whose images lie 10.4 Å apart. There, at one mean-value k-point, away from Γ, VASP relaxed ten defect structures with PBEsol, and then, with r²SCAN, the best at each charge that the defect held. A relaxation stops, often at its first step in the second functional, once it is predicted to gain under 4 meV more in the first or 8 meV in the second, and that gain is counted. One that runs out of steps may have up to 50 meV left. The size correction (after Kumagai and Oba) uses a static permittivity of 9.5 to 9.9 by axis.", "Only the nearest neighbours are listed, so longer bonds may be left out.", "A shallow level's depth isn't the hybrid's own, since the model takes its mass and permittivity from the study in r²SCAN.", "The remaining notes are on the crystal's structure and ground state.", "The gap in r²SCAN is typically 20 to 30% too narrow, by our tests."], "caution": "Some of these results are doubtful; see the notes after them.", "structure": {"cell": {"a": 3.932, "c": 19.068}, "sites": [["Zn", "3a", 0, 0, 0], ["Al", "3a", 0, 0, 0.4972], ["As", "3a", 0, 0, 0.8733], ["S", "3a", 0, 0, 0.3762]], "relaxed_in": "r²SCAN", "starting_structure": "a calculated one from the Alexandria database"}, "values": {"host_band_gap_eV": 2.64, "stable_charges": [0, -1], "transition_levels": [{"charges": "0/-1", "above_valence_band_eV": 0.08, "below_conduction_band_eV": 2.57, "kind": "shallow acceptor"}]}, "ground_state": {"method": "r²SCAN", "program": "our DFT code", "energy_above_hull_meV_per_atom": 3, "magnetic_order": "none"}, "notes_on_the_results": {"notes": ["VASP then ran DD-RSH-CAM on two of the defect's structures and on the perfect cell, with the atoms held. Those are the states that were stable in r²SCAN or might become so, and the hybrid hasn't tested any other charge. The valence-band top is the perfect cell's highest level, moved by r²SCAN's step from its k-point to the true top, and the gap of 2.6 eV is DD-RSH-CAM's by our DFT code. DD-RSH-CAM's share of exact exchange falls from 100% at short range to 15% at long range, which is the inverse of the crystal's electronic permittivity, and is half way between at 0.4 Å.", "As the Fermi level rises through the gap, the defect's charge goes from 0 to −1. (0/−1) is shallow: no deeper state of its hole was found, and a hydrogen-like model with a calculated band mass of 0.54 free-electron masses binds it by roughly 0.077 eV. No positive state was found to be stable in the gap.", "Counting from the valence-band top, the study from r²SCAN's energies, in HSE06's gap of 2.3 eV, has (0/−1) shallow, about 0.077 eV from the valence-band top by a hydrogen-like model.", "At a charge of −1, it has 3 Al at 1.98 Å and 1 Zn at 2.03 Å, where As had 3 Al at 2.41 Å and 1 Zn at 2.42 Å.", "In DD-RSH-CAM some of the charge is in a band at a charge of 0, so that state is left out.", "These further numbers aren't settled. A state at a charge of 0 isn't counted, since some of the charge is in a band. If it is counted, then by DD-RSH-CAM's own states, at 0 and −1, (0/−1) lies 0.24 eV above the valence-band top. The energy of so spread a hole depends on the cell. At its one k-point, the perfect crystal's highest filled level lies 0.28 eV below the valence-band top, and the hole gains up to 0.27 eV by exchange with itself."]}, "run_times": {"this_property": ["Our DFT code, r²SCAN DFPT permittivity and Born charges with their ground state (4 atoms, 196 k-points, further k-points of its own for the field's response): 17 s on 4 vCPUs (AMD EPYC).", "Our DFT code, RPA@r²SCAN dielectric matrix at one q-point with its ground state (4 atoms, 4 k-points, 764 empty bands, 150 eV screening cutoff): 8 s on 4 vCPUs (Intel Xeon).", "Our DFT code, DD-RSH-CAM single point (4 atoms, 108 k-points): 12 s on 16 vCPUs (Intel Xeon).", "Our DFT code, r²SCAN single point (4 atoms, 108 k-points): 5 s on 4 vCPUs (AMD EPYC).", "Our DFT code, HSE06 single point (4 atoms, 108 k-points): 8 s on 16 vCPUs (AMD EPYC).", "Our DFT code, r²SCAN single point with band energies (4 atoms, 256 k-points, bands at 4 k-points): 6 s on 4 vCPUs (AMD EPYC).", "Our DFT code, r²SCAN DFPT Γ-point phonons, permittivity and Born charges with their ground state (4 atoms, 196 k-points, further k-points of its own for the field's response): 27 s on 4 vCPUs (AMD EPYC).", "pydefect, finite-size charge corrections, 10 runs: 2 to 4 s each on 4 vCPUs, summing to 23 s.", "Its runs, timed or not, include those on the perfect crystal, and the semilocal search for the defect's structures."]}}